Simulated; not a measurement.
{"formula": "YSn2", "space_group": "Cmcm", "property": "thermal expansion", "method": {"name": "the quasi-harmonic approximation to first order (Grüneisen's relation), by finite displacements in r²SCAN", "program": "The DFT code for the forces and stresses, with our own scripts for the phonons and their sums", "known_error": "In our test of r²SCAN on 24 metals, mostly elements, the mean coefficient near 300 K was typically 10% from the measured one, and nine in ten were within 27%, while along an axis r²SCAN and PBEsol differed by up to 7 × 10⁻⁶/K in seven metals, and by 17 in a layered one."}, "notes": ["The phonons are frozen waves at one special wavevector, in a supercell of 24 atoms, with the crystal pulled and pushed by up to 0.8%.", "The modes and the stiffness are kept as at 0 K, so above 300 K a real crystal's coefficient usually rises further than these do.", "The full quasi-harmonic approximation, which lets the crystal soften as it swells, is no surer than the first order. Here the full approximation takes each frequency as a straight line in the strain. In our test on seven cubic crystals, a fifth to a third of its rise over the first-order value came from that simplification.", "In our test, a finer set of wavevectors typically moved the Grüneisen parameter of a group of modes by under 0.1, but by up to 0.4, and its mean frequency by up to 6%.", "The listed modes are at the volume of 0 K, and their Grüneisen parameters are for pressure from all sides. A single mode's is less sure than a group's, above all at a low frequency.", "In a metal the axes are much less sure than their mean.", "Left out are defects, melting and other changes of phase, and any anharmonicity beyond the modes' shift with strain.", "A mean coefficient is over the directions, and at one temperature unless a range is named. The bulk moduli are Reuss's bound. Those at 0 and 300 K are the static lattice's at those temperatures' volumes, so they have only the softening that comes from swelling. The modes are grouped by frequency, and their Grüneisen parameters are weighted by heat capacity. Those, the thermal pressures and any compliances are at the volume of 0 K with zero-point motion, and the mean coefficient is the thermal pressure over three times the modulus there.", "Wavevectors q are in the reciprocal axes of the conventional cell.", "The values leave out spin–orbit coupling."], "caution": "Some of these results are doubtful; see the notes after them.", "structure": {"cell": {"a": 4.394, "b": 16.661, "c": 4.323}, "sites": [["Y", "4c", 0, 0.1009, 0.25], ["Sn", "4c", 0, 0.4396, 0.25], ["Sn", "4c", 0, 0.7486, 0.25]], "relaxed_in": "r²SCAN", "starting_structure": "a calculated one from the Materials Project"}, "values": {"mean_linear_expansion_at_300_K_1e-6_per_K": 14.4, "expansion_by_axis_at_300_K_1e-6_per_K": {"a": 16.6, "b": 14.7, "c": 11.9}, "thermal_pressure_by_axis_at_300_K_MPa_per_K": {"a": 3.0, "b": 2.2, "c": 2.9}, "compliances_at_0_K_per_TPa": {"S11": 13.4, "S22": 15.9, "S33": 11.0, "S12": -4.65, "S13": -4.72, "S23": -2.39}, "mean_linear_expansion_by_temperature_1e-6_per_K": {"100 K": 11.8, "200 K": 13.9, "300 K": 14.4, "400 K": 14.6, "500 K": 14.8, "700 K": 14.9, "1000 K": 15.1, "1300 K": null}, "mean_linear_expansion_from_300_to_1000_K_1e-6_per_K": 14.8, "fully_quasi_harmonic_expansion_at_300_K_1e-6_per_K": 15.6, "electrons_part_of_expansion_1e-6_per_K": 0.1, "mean_gruneisen_parameter_at_300_K": 1.67, "mean_frequency_by_third_of_the_modes_cm-1": {"lowest": 67, "middle": 111, "highest": 153}, "gruneisen_parameter_by_third_of_the_modes": {"lowest": 1.7, "middle": 1.6, "highest": 1.8}, "part_of_mean_expansion_by_third_of_the_modes_1e-6_per_K": {"lowest": 4.8, "middle": 4.5, "highest": 5.0}, "thermal_pressure_at_300_K_MPa_per_K": 2.6, "zero_point_swelling_percent_of_volume": 0.35, "volume_at_300_K_Å3_per_atom": 26.74, "density_at_300_K_g_per_cm3": 6.76, "static_bulk_modulus_GPa": 60, "bulk_modulus_at_0_K_GPa": 60, "bulk_modulus_at_300_K_GPa": 57, "heat_capacity_at_constant_pressure_at_300_K_J_per_K_mol_atoms": 25.1, "specific_heat_at_300_K_J_per_g_K": 0.231, "electrons_part_of_heat_capacity_J_per_K_mol_atoms": 0.3, "calculated_wavevectors": [{"at": "q = (1/4, 3/4, 1/4)", "modes_as_cm-1_and_gruneisen_parameter": [[48, 1.9], [52, 1.7], [63, 1.3], [69, 1.9], [77, 1.6], [93, 1.6], [101, 1.5], [101, 1.5], [106, 1.6], [107, 1.7], [120, 1.5], [132, 1.7], [133, 1.6], [141, 1.9], [148, 1.9], [149, 2.0], [173, 1.78], [175, 1.58]]}]}, "ground_state": {"method": "r²SCAN", "program": "dft", "energy_above_hull_meV_per_atom": 0, "magnetic_order": "none"}, "notes_on_the_results": {"notes": ["The wavevectors were chosen by the learned potentials PET-OMAD and PET-MAD, which give 14.4 and 16.9 × 10⁻⁶/K for the mean coefficient at 300 K, on structures that the potentials relaxed and DFT didn't. In our tests such a set typically missed a denser one's mean coefficient by 1%, and one time in ten by 4%, and an axis by three times as much.", "By 1300 K its length along an axis has changed by over 1.7%, beyond which this first-order theory isn't trusted. At face value, and if the crystal stays solid, its mean coefficient is 15.3 × 10⁻⁶/K at 1300 K, which isn't counted as a result.", "No mode at these wavevectors has a negative Grüneisen parameter.", "In DFT the crystal has no imaginary mode at the wavevectors that were calculated for these numbers, near the volume that zero-point motion gives it. The electrons are smeared by 0.25 eV, which can hide an instability that comes from states near the Fermi level. The crystal is stable throughout the zone in the learned potentials PET-OMAD, PET-MAD and PET-OMat, on structures that the potentials relaxed and DFT didn't.", "A separate calculation of its harmonic spectrum, by frozen waves, found no imaginary mode at its own wavevectors."]}, "run_times": {"this_property": ["The learned potential PET-OMAD, relaxation, and quasi-harmonic phonons in supercells (6-atom unit cell): 2.0 min on 4 vCPUs (AMD EPYC).", "The learned potential PET-MAD, relaxation, and quasi-harmonic phonons in supercells (6-atom unit cell): 2.6 min on 4 vCPUs (AMD EPYC).", "The learned potential PET-OMat, relaxation, and quasi-harmonic phonons in supercells (6-atom unit cell): 2.0 min on 4 vCPUs (AMD EPYC).", "r²SCAN single point, 22 runs (6 atoms, 512 k-points): from 15 s to 26 s (529 eV cutoff) on 4 vCPUs (AMD EPYC), summing to 8.0 min.", "r²SCAN single point, 54 runs (24 atoms, 60 k-points): 21 to 52 s each on 16 vCPUs, summing to 33 min.", "Together these used 9.7 vCPU-hours."]}}